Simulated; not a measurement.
{"formula": "CaPdIn3", "space_group": "Pnma", "property": "plasma frequency and Fermi velocity", "method": {"name": "r²SCAN", "program": "The DFT code and BoltzTraP2 26.3.1", "known_error": "In our tests on 28 metals, its plasma frequencies missed the measured ones by 13% in the median and were mostly too high, most of all in the magnets Fe and FeSn, at 1.7 and 2.6 times the measured."}, "notes": ["BoltzTraP2 interpolated the bands from 3784 irreducible k-points. The sums over the Fermi surface are at 300 K, without spin–orbit coupling. The plasma frequency is Drude's, unscreened. All electrons are taken to have one mean free path λ, which isn't calculated. Correlations that make electrons heavier are left out."], "structure": {"cell": {"a": 9.027, "b": 4.415, "c": 11.875}, "sites": [["Ca", "4c", 0.1948, 0.25, 0.0015], ["Pd", "4c", 0.1205, 0.25, 0.3597], ["In", "4c", 0.0564, 0.25, 0.5874], ["In", "4c", 0.3492, 0.25, 0.7115], ["In", "4c", 0.4076, 0.25, 0.3024]], "relaxed_in": "r²SCAN", "starting_structure": "a calculated one from the Alexandria database"}, "values": {"plasma_frequency_eV": 3.58, "rms_fermi_velocity_1e5_m_per_s": 6.08, "resistivity_times_mean_free_path_1e-16_ohm_m2": 25.0, "lowest_plasma_frequency_eV": 2.48, "highest_plasma_frequency_eV": 4.73, "resistivity_times_mean_free_path_along_best_axis_1e-16_ohm_m2": 15.1, "resistivity_times_mean_free_path_along_worst_axis_1e-16_ohm_m2": 45.3}, "ground_state": {"method": "r²SCAN", "program": "dft", "energy_above_hull_meV_per_atom": 37, "magnetic_order": "none"}, "notes_on_the_results": {"notes": ["The plasma frequency is 4.73 eV along b, 3.16 along a and 2.48 along c, with a root mean square of 3.58. On their own k-mesh, these sums have 0.31 states per eV and atom at the Fermi level.", "The resistivity times λ is 15.1 × 10⁻¹⁶ Ω m² along b, 31.2 along a and 45.3 along c, with a harmonic mean of 25.0."]}, "run_times": {"this_property": ["r²SCAN single point with band energies, 15 runs (20 atoms, 120 k-points): from 40 s (bands at 90 k-points) to 3.0 min (bands at 946 k-points) on 16 vCPUs, summing to 23 min.", "BoltzTraP2, band interpolation and Boltzmann transport, 5 runs (20 atoms, 12 bands): from 5 s (40 irreducible k-points) to 14 s (1,398 irreducible k-points) on 4 vCPUs (AMD EPYC), summing to 34 s.", "BoltzTraP2, band interpolation and Boltzmann transport (20 atoms, 12 bands, 3,784 irreducible k-points): 49 s on 32 vCPUs (Intel Xeon).", "Together these used 6.6 vCPU-hours."]}}